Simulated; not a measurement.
{"material": "CuAu(101) on Sc₂O₃(110) (bixbyite structure)", "family": "metal films on oxides and halides", "design": {"metal": "CuAu(101)", "substrate": "Sc2O3(110)"}, "interface": "CuAu(101) on Sc₂O₃(110) (bixbyite structure)", "metal_structure": "L1₀", "model": "A clean film on a clean face, at 0 K. It is strained to a common cell with at least six of its atoms to a layer, and never to a smaller one or a multiple of that, even where the two lattices match, so it usually meets the face at many different sites. The work of adhesion is the work to part them, or twice the metal's surface energy if that is less. The contact angle follows from it by the Young–Dupré equation.", "method": "r²SCAN+rVV10 with PAW at 450 eV, in the DFT code. The learned potential PET-MAD searched for the face's reconstruction and the film's placing, and DFT relaxed the lowest that it found, with the ceramic's lower half held and the film's outer layers rigid. There is no dipole correction. Each material's crystal and surface energy, and an insulator's band edges, were calculated once beforehand, and aren't among this design's timed runs.", "check_against_measurements": {"summary": "The work of adhesion was compared with published wetting, mostly read at second hand (Harding 1970, Ogino 1973, Li 1992, Gladkikh 2015, and others). Nearly all is of liquid drops, whose works were divided by 0.78, the median ratio of the liquids' measured tensions to the calculated surface energies. On 46 pairs, changes were 0.73 J/m² off, against 0.84 for predicting none, but changes of substrate alone were no better than predicting none, and Fe, Co and Ni on silica came out about 1 J/m² too low. So the least change is supported only for a change of metal. A single contact angle, fitted to all pairs, does better, at 0.60. Pairs that reacted in the laboratory were left out, though some are allowed here, such as Ti on MgO. The angle was not scored, and the height and the barrier are unchecked. Three pairs that were found later, on Y₂O₃ and BaTiO₃, were missed by 0.4 to 0.6 J/m², and leave those figures nearly as they are. Only 16 of the listed crystals were compared, so the rest are unchecked, as are films of Sb, Bi and compounds.", "properties": {"work of adhesion": {"bar": "missed, with an error in a change of 0.73 J/m² where at most 0.45 was allowed, and 73% of signs right where 80% were needed", "least_change_taken_as_resolved": "0.8 J/m²"}}, "failed": {"a work of adhesion's change between two substrates": "an error in a change of 0.68 J/m², against a bar of 0.45 and 0.60 for predicting no change"}}, "known_limit": "The work to part is the strained film's, while the metal's surface energy is the unstrained one. The contact angle, the cap on the work of adhesion and any interface energy therefore mix the two, and may be biased where the strain changes the film's area by over 5%, as it does in this cell. The size of that bias wasn't calculated.", "warnings": ["To fit the cell, the film is strained by over 7% in one direction, far more than a thick film would hold. The work to part is that strained film's, while the metal's surface energy, which sets the contact angle and caps the work of adhesion, is the unstrained one.", "The film is perfectly ordered, and none of its elements is let gather at a face. Its contact angle is only formal."], "work_of_adhesion_J_per_m2": 1.1, "work_to_part_J_per_m2": 1.1, "work_to_part_before_sides_relax_J_per_m2": 1.41, "work_to_part_by_PET_MAD_J_per_m2": 0.76, "given_back_as_sides_relax_J_per_m2": {"film": 0.16, "ceramic": 0.14}, "contact_angle_degrees": 102, "metal_surface_energy_J_per_m2": 1.41, "ceramic_surface_energy_mean_of_both_faces_J_per_m2": 1.65, "first_layer_above_highest_ceramic_atom_angstrom": 2.07, "first_layer_to_nearest_ceramic_atom": {"Au–Sc": {"least_angstrom": 2.8, "mean_angstrom": 3.03, "film_atoms": 10, "film_atoms_near_the_least": 8, "near_means_within_angstrom": 0.35}, "Au–O": {"least_angstrom": 2.63, "mean_angstrom": 3.06, "film_atoms": 10, "film_atoms_near_the_least": 4, "near_means_within_angstrom": 0.35}, "Cu–Sc": {"least_angstrom": 2.88, "mean_angstrom": 3.05, "film_atoms": 10, "film_atoms_near_the_least": 9, "near_means_within_angstrom": 0.35}, "Cu–O": {"least_angstrom": 1.92, "mean_angstrom": 2.59, "film_atoms": 10, "film_atoms_near_the_least": 5, "near_means_within_angstrom": 0.35}}, "in_the_top_angstrom_of_a_cell_of_the_bare_face": "6 O and 4 Sc", "area_angstrom2": 136.2, "film_principal_strains": [0.0816, -0.0245], "angle_as_laid_between_film_shortest_in_plane_bond_and_face_shortest_repeat_degrees": 25.2, "k_mesh": [3, 2, 1], "electron_barrier_with_HSE06_edges_eV": 2.71, "ceramic_HSE06_gap_on_its_mesh_eV": 5.7, "barrier_range_over_the_middle_atoms_eV": 0.27, "barrier_definition": "The bulk's HSE06 conduction edge, lined up on the electrostatic potential at the slab's middle atoms, less the slab's r²SCAN+rVV10 Fermi level. The range is the span of those atoms' line-ups. That span is between single sites of a thin, relaxed slab, and isn't the mean's error. In 173 test designs the innermost atoms alone moved the mean by at most about 0.25 eV.", "bulk_HSE06_and_r2SCAN_edges_seconds_on_16_CPUs": 738, "crystals": ["CuAu is indexed in P4/mmm, with a = 2.845 Å, c = 3.533 Å, as DFT relaxed it. It started from the Crystallography Open Database's entry 9004223, which PET-MAD relaxed first."], "structure_relaxed_by_PET_MAD": {"cell_angstrom": [[5.666, 8.012, 0.0], [-11.331, 8.012, 0.0], [0.0, 0.0, 32.414]], "elements": ["Sc", "Sc", "O", "O", "O", "O", "O", "O", "Sc", "Sc", "Sc", "Sc", "O", "O", "O", "O", "O", "O", "Sc", "Sc", "O", "O", "Sc", "Sc", "O", "O", "O", "O", "Sc", "Sc", "Sc", "Sc", "O", "O", "O", "O", "Sc", "Sc", "O", "O", "Sc", "Sc", "O", "O", "O", "O", "O", "O", "Sc", "Sc", "Sc", "Sc", "O", "O", "O", "O", "O", "O", "Sc", "Sc", "O", "O", "Sc", "Sc", "O", "O", "O", "O", "Sc", "Sc", "Sc", "Sc", "O", "O", "O", "O", "Sc", "Sc", "O", "O", "Sc", "Sc", "O", "O", "O", "O", "O", "O", "Sc", "Sc", "Sc", "Sc", "O", "O", "O", "O", "O", "O", "Sc", "Sc", "O", "O", "Sc", "Sc", "O", "O", "O", "O", "Sc", "Sc", "Sc", "Sc", "O", "O", "O", "O", "Sc", "Sc", "O", "O", "Sc", "Sc", "O", "O", "O", "O", "O", "O", "Sc", "Sc", "Sc", "Sc", "O", "O", "O", "O", "O", "O", "Sc", "Sc", "O", "O", "Sc", "Sc", "O", "O", "O", "O", "Sc", "Sc", "Sc", "Sc", "O", "O", "O", "O", "Sc", "Sc", "O", "O", "Cu", "Cu", "Cu", "Cu", "Cu", "Cu", "Cu", "Cu", "Cu", "Cu", "Au", "Au", "Au", "Au", "Au", "Au", "Au", "Au", "Au", "Au", "Cu", "Cu", "Cu", "Cu", "Cu", "Cu", "Cu", "Cu", "Cu", "Cu", "Au", "Au", "Au", "Au", "Au", "Au", "Au", "Au", "Au", "Au", "Cu", "Cu", "Cu", "Cu", "Cu", "Cu", "Cu", "Cu", "Cu", "Cu", "Au", "Au", "Au", "Au", "Au", "Au", "Au", "Au", "Au", "Au", "Cu", "Cu", "Cu", "Cu", "Cu", "Cu", "Cu", "Cu", "Cu", "Cu", "Au", "Au", "Au", "Au", "Au", "Au", "Au", "Au", "Au", "Au"], "positions_angstrom": [[1.056, 5.086, 5.617], [-1.777, 13.098, 5.617], [-5.975, 9.213, 5.5], [2.523, 9.213, 5.5], [-6.553, 14.744, 5.508], [-3.72, 6.732, 5.508], [0.433, 7.026, 5.58], [-8.065, 7.026, 5.58], [-7.3, 10.674, 5.794], [1.199, 10.674, 5.794], [-1.653, 6.725, 5.796], [-4.486, 14.737, 5.796], [-10.475, 8.684, 5.874], [-1.977, 8.684, 5.874], [-0.839, 4.728, 5.83], [-3.671, 12.741, 5.83], [2.112, 3.327, 5.669], [-0.72, 11.339, 5.669], [-4.054, 8.734, 5.96], [4.444, 8.734, 5.96], [-6.486, 11.991, 7.0], [-3.653, 3.979, 7.0], [1.596, 7.855, 7.01], [-6.903, 7.855, 7.01], [2.138, 5.746, 7.156], [-6.36, 5.746, 7.156], [-0.69, 2.316, 7.304], [-3.523, 10.328, 7.304], [-7.094, 13.99, 7.326], [-4.261, 5.977, 7.326], [1.361, 2.012, 7.245], [-1.472, 10.024, 7.245], [-7.857, 9.677, 7.42], [0.641, 9.677, 7.42], [-2.196, 6.198, 7.683], [-5.028, 14.211, 7.683], [-4.458, 12.124, 7.621], [-1.625, 4.112, 7.621], [3.655, 7.965, 7.674], [-4.843, 7.965, 7.674], [-7.31, 11.16, 8.888], [1.189, 11.16, 8.888], [-10.514, 8.743, 8.933], [-2.015, 8.743, 8.933], [0.821, 7.304, 8.915], [-7.677, 7.304, 8.915], [1.894, 3.238, 8.996], [-0.939, 11.25, 8.996], [1.614, 5.288, 9.134], [-6.884, 5.288, 9.134], [-4.035, 9.291, 9.107], [-1.202, 1.279, 9.107], [-0.41, 4.862, 9.195], [-3.242, 12.874, 9.195], [-7.555, 13.186, 9.267], [-4.722, 5.174, 9.267], [-5.269, 11.015, 9.269], [-2.437, 3.002, 9.269], [-1.206, 6.878, 9.362], [-9.705, 6.878, 9.362], [-4.995, 8.108, 10.507], [3.503, 8.108, 10.507], [-9.721, 9.876, 10.559], [-1.223, 9.876, 10.559], [-7.57, 10.054, 10.587], [0.928, 10.054, 10.587], [-5.253, 13.876, 10.77], [-2.42, 5.863, 10.77], [-7.082, 8.01, 10.808], [1.416, 8.01, 10.808], [-1.422, 4.009, 10.836], [-4.255, 12.021, 10.836], [-0.412, 2.149, 10.91], [-3.245, 10.161, 10.91], [1.897, 5.97, 11.083], [-6.601, 5.97, 11.083], [4.046, 6.153, 11.085], [-4.452, 6.153, 11.085], [-0.669, 7.912, 11.157], [-9.168, 7.912, 11.157], [-4.455, 9.16, 12.323], [-1.618, 1.148, 12.324], [-0.413, 4.991, 12.421], [-3.25, 13.004, 12.422], [1.898, 2.806, 12.425], [-0.936, 10.83, 12.408], [-5.258, 11.149, 12.486], [-2.422, 3.137, 12.486], [-1.62, 6.72, 12.565], [-4.449, 14.734, 12.572], [-7.29, 10.728, 12.587], [1.21, 10.736, 12.58], [-7.573, 12.786, 12.674], [-4.741, 4.778, 12.672], [-6.49, 8.733, 12.732], [2.014, 8.735, 12.724], [4.847, 7.284, 12.742], [-3.655, 7.286, 12.737], [1.615, 4.866, 12.847], [-6.887, 4.87, 12.839], [-9.3, 8.006, 14.008], [-0.796, 8.004, 13.98], [-1.216, 3.86, 14.064], [-4.053, 11.866, 14.066], [-3.523, 9.788, 14.071], [-0.69, 1.777, 14.08], [2.172, 6.332, 14.275], [-6.342, 6.338, 14.268], [-9.922, 10.022, 14.299], [-1.424, 10.015, 14.268], [4.248, 6.009, 14.306], [-4.261, 6.013, 14.302], [-5.003, 13.682, 14.378], [-2.179, 5.671, 14.367], [-7.818, 10.242, 14.592], [0.671, 10.256, 14.571], [-7.293, 8.16, 14.539], [1.206, 8.159, 14.519], [0.824, 4.011, 14.648], [-2.011, 12.022, 14.642], [-1.645, 7.121, 15.791], [-4.486, 15.135, 15.811], [-7.648, 12.73, 15.966], [-4.855, 4.753, 15.962], [-4.856, 11.258, 15.922], [-2.038, 3.276, 15.911], [4.725, 7.242, 15.944], [-3.785, 7.245, 15.934], [-4.05, 9.274, 16.082], [-1.237, 1.276, 16.078], [1.648, 5.299, 16.141], [-6.874, 5.289, 16.119], [-6.102, 8.867, 16.216], [2.398, 8.888, 16.152], [-10.447, 9.204, 16.197], [-1.919, 9.192, 16.147], [0.41, 7.014, 16.229], [-8.083, 7.013, 16.255], [-6.916, 10.85, 16.415], [1.57, 10.876, 16.389], [0.68, 4.061, 17.435], [-2.144, 12.069, 17.407], [-6.837, 13.825, 17.524], [-4.013, 5.848, 17.528], [-1.937, 6.0, 17.432], [-4.763, 13.975, 17.434], [-8.171, 9.812, 17.681], [0.37, 9.808, 17.655], [-1.414, 4.067, 17.69], [-4.222, 12.043, 17.7], [-7.136, 8.009, 17.7], [1.401, 8.007, 17.648], [2.547, 6.358, 17.813], [-5.996, 6.312, 17.964], [-3.665, 9.925, 18.073], [-0.949, 1.985, 18.097], [1.163, 2.219, 17.894], [-1.616, 10.229, 17.828], [-6.248, 11.888, 18.198], [-3.479, 3.953, 18.154], [6.376, 8.922, 20.455], [9.043, 13.04, 20.377], [4.234, 10.243, 20.042], [6.822, 14.59, 20.345], [1.892, 12.058, 20.076], [4.592, 16.206, 20.352], [-0.563, 13.901, 19.956], [2.148, 17.771, 20.055], [-2.803, 15.427, 20.394], [-0.215, 19.506, 20.116], [6.535, 11.817, 20.382], [9.323, 15.661, 20.306], [4.322, 13.466, 20.346], [7.047, 17.261, 20.338], [2.011, 14.993, 20.345], [4.779, 18.9, 20.467], [-0.306, 16.56, 20.372], [2.604, 20.62, 20.372], [-2.606, 18.11, 20.32], [0.348, 22.246, 20.297], [7.348, 10.506, 22.516], [10.19, 14.496, 22.493], [5.047, 12.111, 22.508], [7.942, 16.15, 22.527], [2.84, 13.751, 22.526], [5.74, 17.802, 22.602], [0.601, 15.389, 22.557], [3.406, 19.408, 22.586], [-1.711, 16.962, 22.544], [1.099, 20.929, 22.494], [4.785, 9.306, 22.499], [7.616, 13.322, 22.556], [2.588, 10.944, 22.367], [5.349, 14.948, 22.556], [0.388, 12.612, 22.3], [3.091, 16.612, 22.465], [-1.886, 14.132, 22.473], [0.869, 18.223, 22.374], [-4.268, 15.644, 22.592], [-1.436, 19.712, 22.485], [5.592, 8.028, 24.698], [8.424, 12.034, 24.698], [3.325, 9.63, 24.698], [6.158, 13.637, 24.698], [1.059, 11.233, 24.698], [3.892, 15.239, 24.698], [-1.207, 12.836, 24.698], [1.626, 16.842, 24.698], [-3.473, 14.438, 24.698], [-0.64, 18.444, 24.698], [5.875, 10.832, 24.698], [8.708, 14.839, 24.698], [3.609, 12.435, 24.698], [6.441, 16.441, 24.698], [1.342, 14.037, 24.698], [4.175, 18.044, 24.698], [-0.924, 15.64, 24.698], [1.909, 19.646, 24.698], [-3.19, 17.242, 24.698], [-0.357, 21.248, 24.698], [6.706, 9.604, 26.914], [9.539, 13.61, 26.914], [4.44, 11.207, 26.914], [7.273, 15.213, 26.914], [2.174, 12.809, 26.914], [5.006, 16.815, 26.914], [-0.093, 14.412, 26.914], [2.74, 18.418, 26.914], [-2.359, 16.014, 26.914], [0.474, 20.02, 26.914], [4.157, 8.402, 26.914], [6.989, 12.409, 26.914], [1.89, 10.005, 26.914], [4.723, 14.011, 26.914], [-0.376, 11.607, 26.914], [2.457, 15.614, 26.914], [-2.642, 13.21, 26.914], [0.191, 17.216, 26.914], [-4.908, 14.812, 26.914], [-2.076, 18.818, 26.914]]}, "structure_relaxed_by_DFT": {"cell_angstrom": [[5.666, 8.012, 0.0], [-11.331, 8.012, 0.0], [0.0, 0.0, 32.414]], "elements": ["Sc", "Sc", "O", "O", "O", "O", "O", "O", "Sc", "Sc", "Sc", "Sc", "O", "O", "O", "O", "O", "O", "Sc", "Sc", "O", "O", "Sc", "Sc", "O", "O", "O", "O", "Sc", "Sc", "Sc", "Sc", "O", "O", "O", "O", "Sc", "Sc", "O", "O", "Sc", "Sc", "O", "O", "O", "O", "O", "O", "Sc", "Sc", "Sc", "Sc", "O", "O", "O", "O", "O", "O", "Sc", "Sc", "O", "O", "Sc", "Sc", "O", "O", "O", "O", "Sc", "Sc", "Sc", "Sc", "O", "O", "O", "O", "Sc", "Sc", "O", "O", "Sc", "Sc", "O", "O", "O", "O", "O", "O", "Sc", "Sc", "Sc", "Sc", "O", "O", "O", "O", "O", "O", "Sc", "Sc", "O", "O", "Sc", "Sc", "O", "O", "O", "O", "Sc", "Sc", "Sc", "Sc", "O", "O", "O", "O", "Sc", "Sc", "O", "O", "Sc", "Sc", "O", "O", "O", "O", "O", "O", "Sc", "Sc", "Sc", "Sc", "O", "O", "O", "O", "O", "O", "Sc", "Sc", "O", "O", "Sc", "Sc", "O", "O", "O", "O", "Sc", "Sc", "Sc", "Sc", "O", "O", "O", "O", "Sc", "Sc", "O", "O", "Cu", "Cu", "Cu", "Cu", "Cu", "Cu", "Cu", "Cu", "Cu", "Cu", "Au", "Au", "Au", "Au", "Au", "Au", "Au", "Au", "Au", "Au", "Cu", "Cu", "Cu", "Cu", "Cu", "Cu", "Cu", "Cu", "Cu", "Cu", "Au", "Au", "Au", "Au", "Au", "Au", "Au", "Au", "Au", "Au", "Cu", "Cu", "Cu", "Cu", "Cu", "Cu", "Cu", "Cu", "Cu", "Cu", "Au", "Au", "Au", "Au", "Au", "Au", "Au", "Au", "Au", "Au", "Cu", "Cu", "Cu", "Cu", "Cu", "Cu", "Cu", "Cu", "Cu", "Cu", "Au", "Au", "Au", "Au", "Au", "Au", "Au", "Au", "Au", "Au"], "positions_angstrom": [[1.056, 5.086, 5.617], [-1.777, 13.098, 5.617], [-5.975, 9.213, 5.5], [2.523, 9.213, 5.5], [-6.553, 14.744, 5.508], [-3.72, 6.732, 5.508], [0.433, 7.026, 5.58], [-8.065, 7.026, 5.58], [-7.3, 10.674, 5.794], [1.199, 10.674, 5.794], [-1.653, 6.725, 5.796], [-4.486, 14.737, 5.796], [-10.475, 8.684, 5.874], [-1.977, 8.684, 5.874], [-0.839, 4.728, 5.83], [-3.671, 12.741, 5.83], [2.112, 3.327, 5.669], [-0.72, 11.339, 5.669], [-4.054, 8.734, 5.96], [4.444, 8.734, 5.96], [-6.486, 11.991, 7.0], [-3.653, 3.979, 7.0], [1.596, 7.855, 7.01], [-6.903, 7.855, 7.01], [2.138, 5.746, 7.156], [-6.36, 5.746, 7.156], [-0.69, 2.316, 7.304], [-3.523, 10.328, 7.304], [-7.094, 13.99, 7.326], [-4.261, 5.977, 7.326], [1.361, 2.012, 7.245], [-1.472, 10.024, 7.245], [-7.857, 9.677, 7.42], [0.641, 9.677, 7.42], [-2.196, 6.198, 7.683], [-5.028, 14.211, 7.683], [-4.458, 12.124, 7.621], [-1.625, 4.112, 7.621], [3.655, 7.965, 7.674], [-4.843, 7.965, 7.674], [-7.31, 11.16, 8.888], [1.189, 11.16, 8.888], [-10.514, 8.743, 8.933], [-2.015, 8.743, 8.933], [0.821, 7.304, 8.915], [-7.677, 7.304, 8.915], [1.894, 3.238, 8.996], [-0.939, 11.25, 8.996], [1.614, 5.288, 9.134], [-6.884, 5.288, 9.134], [-4.035, 9.291, 9.107], [-1.202, 1.279, 9.107], [-0.41, 4.862, 9.195], [-3.242, 12.874, 9.195], [-7.555, 13.186, 9.267], [-4.722, 5.174, 9.267], [-5.269, 11.015, 9.269], [-2.437, 3.002, 9.269], [-1.206, 6.878, 9.362], [-9.705, 6.878, 9.362], [-4.995, 8.108, 10.507], [3.503, 8.108, 10.507], [-9.721, 9.876, 10.559], [-1.223, 9.876, 10.559], [-7.57, 10.054, 10.587], [0.928, 10.054, 10.587], [-5.253, 13.876, 10.77], [-2.42, 5.863, 10.77], [-7.082, 8.01, 10.808], [1.416, 8.01, 10.808], [-1.422, 4.009, 10.836], [-4.255, 12.021, 10.836], [-0.412, 2.149, 10.91], [-3.245, 10.161, 10.91], [1.897, 5.97, 11.083], [-6.601, 5.97, 11.083], [4.046, 6.153, 11.085], [-4.452, 6.153, 11.085], [-0.669, 7.912, 11.157], [-9.168, 7.912, 11.157], [-4.457, 9.16, 12.317], [-1.621, 1.147, 12.318], [-0.41, 4.994, 12.411], [-3.247, 13.006, 12.413], [1.896, 2.808, 12.417], [-0.94, 10.832, 12.401], [-5.261, 11.152, 12.482], [-2.425, 3.14, 12.481], [-1.622, 6.719, 12.56], [-4.452, 14.734, 12.566], [-7.291, 10.729, 12.581], [1.21, 10.735, 12.572], [-7.569, 12.785, 12.67], [-4.738, 4.777, 12.668], [-6.49, 8.733, 12.728], [2.014, 8.733, 12.72], [4.845, 7.286, 12.74], [-3.657, 7.288, 12.736], [1.618, 4.868, 12.839], [-6.885, 4.871, 12.833], [-9.304, 8.008, 13.992], [-0.802, 8.007, 13.968], [-1.211, 3.86, 14.051], [-4.048, 11.867, 14.055], [-3.518, 9.788, 14.056], [-0.683, 1.777, 14.062], [2.171, 6.334, 14.264], [-6.342, 6.342, 14.259], [-9.92, 10.023, 14.286], [-1.423, 10.017, 14.259], [4.246, 6.009, 14.3], [-4.26, 6.014, 14.295], [-5.005, 13.678, 14.369], [-2.18, 5.669, 14.358], [-7.823, 10.244, 14.581], [0.665, 10.256, 14.555], [-7.299, 8.165, 14.533], [1.201, 8.161, 14.513], [0.826, 4.009, 14.634], [-2.008, 12.022, 14.627], [-1.651, 7.128, 15.778], [-4.49, 15.138, 15.796], [-7.646, 12.732, 15.944], [-4.849, 4.751, 15.935], [-4.852, 11.261, 15.901], [-2.032, 3.274, 15.885], [4.721, 7.245, 15.929], [-3.79, 7.248, 15.923], [-4.047, 9.279, 16.067], [-1.236, 1.277, 16.06], [1.645, 5.306, 16.12], [-6.873, 5.299, 16.102], [-6.098, 8.864, 16.194], [2.403, 8.882, 16.129], [-10.452, 9.2, 16.174], [-1.928, 9.193, 16.132], [0.402, 7.018, 16.209], [-8.091, 7.023, 16.235], [-6.904, 10.854, 16.393], [1.577, 10.873, 16.359], [0.676, 4.05, 17.389], [-2.153, 12.066, 17.364], [-6.846, 13.832, 17.499], [-4.017, 5.845, 17.505], [-1.941, 5.988, 17.4], [-4.769, 13.973, 17.409], [-8.177, 9.81, 17.639], [0.357, 9.804, 17.589], [-1.409, 4.066, 17.659], [-4.217, 12.048, 17.679], [-7.142, 8.014, 17.677], [1.391, 8.009, 17.628], [2.539, 6.359, 17.779], [-6.007, 6.3, 17.92], [-3.677, 9.933, 18.05], [-0.955, 1.986, 18.066], [1.164, 2.213, 17.858], [-1.61, 10.236, 17.806], [-6.249, 11.879, 18.17], [-3.479, 3.936, 18.122], [6.394, 8.968, 20.416], [9.07, 13.078, 20.333], [4.229, 10.259, 19.996], [6.849, 14.62, 20.312], [1.913, 12.058, 20.023], [4.612, 16.211, 20.283], [-0.603, 13.905, 19.895], [2.164, 17.7, 19.997], [-2.793, 15.452, 20.347], [-0.212, 19.54, 20.073], [6.535, 11.816, 20.325], [9.338, 15.684, 20.249], [4.33, 13.466, 20.305], [7.062, 17.285, 20.305], [1.985, 14.94, 20.325], [4.771, 18.89, 20.438], [-0.306, 16.555, 20.339], [2.59, 20.606, 20.342], [-2.584, 18.133, 20.248], [0.357, 22.262, 20.236], [7.368, 10.519, 22.447], [10.205, 14.51, 22.424], [5.08, 12.155, 22.46], [7.974, 16.174, 22.472], [2.886, 13.793, 22.49], [5.786, 17.851, 22.556], [0.645, 15.45, 22.523], [3.452, 19.478, 22.551], [-1.7, 16.992, 22.483], [1.107, 20.963, 22.441], [4.798, 9.317, 22.431], [7.622, 13.334, 22.476], [2.617, 10.969, 22.293], [5.36, 14.977, 22.474], [0.423, 12.649, 22.196], [3.102, 16.649, 22.37], [-1.856, 14.158, 22.39], [0.879, 18.261, 22.282], [-4.257, 15.653, 22.51], [-1.441, 19.718, 22.416], [5.574, 8.002, 24.596], [8.407, 12.008, 24.596], [3.308, 9.604, 24.596], [6.141, 13.61, 24.596], [1.042, 11.207, 24.596], [3.875, 15.213, 24.596], [-1.224, 12.809, 24.596], [1.609, 16.815, 24.596], [-3.49, 14.412, 24.596], [-0.658, 18.418, 24.596], [5.858, 10.806, 24.596], [8.69, 14.812, 24.596], [3.592, 12.409, 24.596], [6.424, 16.415, 24.596], [1.325, 14.011, 24.596], [4.158, 18.017, 24.596], [-0.941, 15.614, 24.596], [1.892, 19.62, 24.596], [-3.207, 17.216, 24.596], [-0.374, 21.222, 24.596], [6.689, 9.578, 26.812], [9.522, 13.584, 26.812], [4.423, 11.18, 26.812], [7.256, 15.187, 26.812], [2.156, 12.783, 26.812], [4.989, 16.789, 26.812], [-0.11, 14.385, 26.812], [2.723, 18.392, 26.812], [-2.376, 15.988, 26.812], [0.457, 19.994, 26.812], [4.14, 8.376, 26.812], [6.972, 12.382, 26.812], [1.873, 9.979, 26.812], [4.706, 13.985, 26.812], [-0.393, 11.581, 26.812], [2.44, 15.587, 26.812], [-2.659, 13.184, 26.812], [0.174, 17.19, 26.812], [-4.925, 14.786, 26.812], [-2.093, 18.792, 26.812]]}, "run_times": ["search of a film's placings with PET-MAD (240 atoms): 190 s on 16 vCPUs (AMD EPYC).", "r²SCAN+rVV10 relaxation of a slab (240 atoms): 1,101 s on 60 vCPUs (Intel Xeon).", "r²SCAN+rVV10 relaxation of a slab, 4 runs (80 to 160 atoms): 226 to 2,301 s each on 16 vCPUs (AMD EPYC, Intel Xeon).", "r²SCAN+rVV10 levels of a slab (240 atoms): 353 s on 60 vCPUs (AMD EPYC)."]}